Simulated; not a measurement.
{"material": "Cu(001) on MoC(10−11) (tungsten carbide structure)", "family": "metal films on conducting carbides and nitrides", "design": {"metal": "Cu(001)", "substrate": "MoC(10-11)"}, "interface": "Cu(001) on MoC(10−11) (tungsten carbide structure)", "metal_structure": "fcc", "model": "A clean film on a clean face, at 0 K. It is strained to a common cell with at least six of its atoms to a layer, and never to a smaller one or a multiple of that, even where the two lattices match, so it usually meets the face at many different sites. The work of adhesion is the work to part them, or twice the metal's surface energy if that is less. The contact angle follows from it by the Young–Dupré equation.", "method": "r²SCAN+rVV10 with PAW at 450 eV, in the DFT code. The learned potential PET-MAD searched for the face's reconstruction and the film's placing, and DFT relaxed the lowest that it found, with the ceramic's lower half held and the film's outer layers rigid. There is no dipole correction. Each material's crystal and surface energy, and an insulator's band edges, were calculated once beforehand, and aren't among this design's timed runs.", "check_against_measurements": {"summary": "The work of adhesion was compared with published wetting, mostly read at second hand (Samsonov 1980, Xiao 1996, Nicholas 1998, Frage 2002, and others). Nearly all is of liquid drops, whose works were divided by 0.78, the median ratio of the liquids' measured tensions to the calculated surface energies. Only six pairs on these crystals were scored, too few for a verdict. Changes between Ag, Cu, Co and Ni on TiN were 0.89 J/m² off, against 1.68 for predicting none. The one change of substrate was 2.7 J/m² off, against a single doubtful angle for Co on ZrN, so the least change is supported only for a change of metal. On TiN and TiC, Ag, Cu, Co and Sn came out 0.5 to 1.2 J/m² too high. Pairs that reacted in the laboratory or were disputed were left out, though some are allowed here, such as Co on TiC. The angle was not scored, and the height is unchecked. Those six are all on the rock salt structure. Two that were found later, Cu on Mo₂C and Ag on Ti₂SnC, were missed by 0.1 and 0.2 J/m². The second was calculated to wet fully, so its value is just twice silver's surface energy. The other structures are unchecked, as are films of Sb, Bi and compounds.", "properties": {"work of adhesion": {"bar": "missed, with an error in a change of 1.30 J/m² where at most 0.45 was allowed, on 4 independent changes where 8 were needed", "least_change_taken_as_resolved": "1.5 J/m²"}}}, "work_of_adhesion_J_per_m2": 3.26, "work_to_part_J_per_m2": 3.26, "work_to_part_before_sides_relax_J_per_m2": 3.81, "work_to_part_by_PET_MAD_J_per_m2": 2.59, "given_back_as_sides_relax_J_per_m2": {"film": 0.48, "ceramic": 0.07}, "contact_angle_degrees": 52, "metal_surface_energy_J_per_m2": 2.02, "ceramic_surface_energy_mean_of_both_faces_J_per_m2": 3.87, "first_layer_above_highest_ceramic_atom_angstrom": 1.98, "first_layer_to_nearest_ceramic_atom": {"Cu–C": {"least_angstrom": 2.08, "mean_angstrom": 2.6, "film_atoms": 12, "film_atoms_near_the_least": 6, "near_means_within_angstrom": 0.35}, "Cu–Mo": {"least_angstrom": 2.47, "mean_angstrom": 2.58, "film_atoms": 12, "film_atoms_near_the_least": 12, "near_means_within_angstrom": 0.35}}, "in_the_top_angstrom_of_a_cell_of_the_bare_face": "1 Mo and 1 C", "area_angstrom2": 76.8, "film_principal_strains": [0.0399, -0.0291], "angle_as_laid_between_film_shortest_in_plane_bond_and_face_shortest_repeat_degrees": 14.6, "k_mesh": [5, 2, 1], "crystals": ["MoC is indexed in P-6m2, with a = 2.906 Å, c = 2.815 Å, as DFT relaxed it. It started from the Materials Project's entry mp-2305, which PET-MAD relaxed first."], "structure_relaxed_by_PET_MAD": {"cell_angstrom": [[-5.089, 2.712, 0.0], [-7.963, -10.848, 0.0], [0.0, 0.0, 26.186]], "elements": ["C", "C", "C", "C", "C", "C", "C", "Mo", "Mo", "Mo", "Mo", "Mo", "Mo", "Mo", "C", "C", "C", "C", "C", "C", "C", "Mo", "Mo", "Mo", "Mo", "Mo", "Mo", "Mo", "C", "C", "C", "C", "C", "C", "C", "Mo", "Mo", "Mo", "Mo", "Mo", "Mo", "Mo", "C", "C", "C", "C", "C", "C", "C", "Mo", "Mo", "Mo", "Mo", "Mo", "Mo", "Mo", "C", "C", "C", "C", "C", "C", "C", "Mo", "Mo", "Mo", "Mo", "Mo", "Mo", "Mo", "Cu", "Cu", "Cu", "Cu", "Cu", "Cu", "Cu", "Cu", "Cu", "Cu", "Cu", "Cu", "Cu", "Cu", "Cu", "Cu", "Cu", "Cu", "Cu", "Cu", "Cu", "Cu", "Cu", "Cu", "Cu", "Cu", "Cu", "Cu", "Cu", "Cu", "Cu", "Cu", "Cu", "Cu", "Cu", "Cu", "Cu", "Cu", "Cu", "Cu", "Cu", "Cu", "Cu", "Cu", "Cu", "Cu", "Cu", "Cu"], "positions_angstrom": [[-12.048, -7.75, 5.5], [-9.046, -5.038, 5.5], [-8.002, -7.75, 5.5], [-6.044, -2.326, 5.5], [-5.0, -5.038, 5.5], [-3.042, 0.386, 5.5], [-1.998, -2.326, 5.5], [-9.88, -6.916, 5.746], [-6.878, -4.204, 5.746], [-5.834, -6.916, 5.746], [-3.876, -1.492, 5.746], [-7.922, -1.492, 5.746], [-8.837, -9.628, 5.746], [-4.92, 1.22, 5.746], [-10.874, -5.742, 7.317], [-7.872, -3.03, 7.317], [-6.828, -5.742, 7.317], [-4.869, -0.317, 7.317], [-3.826, -3.03, 7.317], [-9.83, -8.454, 7.317], [-0.824, -0.317, 7.317], [-11.874, -7.683, 7.6], [-8.872, -4.971, 7.6], [-7.828, -7.683, 7.6], [-5.87, -2.259, 7.6], [-4.826, -4.971, 7.6], [-2.868, 0.453, 7.6], [-1.824, -2.259, 7.6], [-7.77, -9.217, 9.179], [-9.857, -3.793, 9.179], [-8.813, -6.505, 9.179], [-6.855, -1.081, 9.179], [-5.811, -3.793, 9.179], [-3.852, 1.631, 9.179], [-2.809, -1.081, 9.179], [-10.82, -5.726, 9.496], [-7.812, -3.01, 9.492], [-6.767, -5.724, 9.49], [-4.822, -0.293, 9.49], [-3.774, -3.008, 9.492], [-9.779, -8.432, 9.496], [-0.775, -0.29, 9.493], [-10.747, -7.248, 11.075], [-7.722, -4.55, 11.065], [-6.682, -7.262, 11.065], [-4.755, -1.827, 11.065], [-3.692, -4.541, 11.069], [-1.755, 0.907, 11.077], [-5.807, 0.893, 11.048], [-7.69, -9.18, 11.404], [-9.74, -3.764, 11.38], [-8.714, -6.489, 11.378], [-6.78, -1.051, 11.386], [-5.709, -3.764, 11.395], [-3.786, 1.688, 11.388], [-2.747, -1.032, 11.374], [-12.742, -7.98, 12.944], [-9.658, -5.3, 12.927], [-8.635, -7.981, 12.949], [-6.707, -2.618, 12.931], [-5.604, -5.314, 12.934], [-3.743, 0.173, 12.924], [-2.686, -2.556, 12.906], [-10.663, -7.224, 13.24], [-7.645, -4.614, 13.196], [-6.577, -7.254, 13.204], [-4.692, -1.746, 13.233], [-3.603, -4.514, 13.253], [-1.722, 0.91, 13.228], [-5.785, 0.936, 13.179], [-14.608, -2.216, 15.035], [-13.283, -4.354, 15.119], [-11.548, -6.247, 15.43], [-15.226, -5.813, 15.42], [-13.099, -8.053, 15.055], [-17.005, -7.555, 15.038], [-15.438, -9.326, 15.139], [-19.303, -8.7, 15.308], [-17.687, -10.507, 15.624], [-16.504, -12.5, 15.719], [-19.859, -11.229, 15.009], [-10.779, -2.716, 15.031], [-8.973, -3.463, 17.083], [-12.618, -2.613, 16.796], [-11.156, -4.544, 17.024], [-14.748, -3.94, 17.076], [-13.313, -6.069, 17.07], [-16.848, -5.402, 17.139], [-15.351, -7.552, 17.051], [-13.795, -9.47, 16.995], [-17.499, -8.748, 17.156], [-15.928, -10.733, 17.188], [-19.711, -10.171, 17.213], [-18.435, -12.262, 17.129], [-14.316, -2.34, 18.906], [-12.859, -4.374, 18.906], [-11.402, -6.408, 18.906], [-15.035, -5.73, 18.906], [-13.578, -7.764, 18.906], [-17.21, -7.086, 18.906], [-15.753, -9.12, 18.906], [-19.385, -8.442, 18.906], [-17.928, -10.476, 18.906], [-16.471, -12.51, 18.906], [-20.104, -11.832, 18.906], [-10.684, -3.018, 18.906], [-8.868, -3.357, 20.686], [-12.5, -2.679, 20.686], [-11.043, -4.713, 20.686], [-14.675, -4.035, 20.686], [-13.218, -6.069, 20.686], [-16.851, -5.391, 20.686], [-15.394, -7.425, 20.686], [-13.937, -9.459, 20.686], [-17.569, -8.781, 20.686], [-16.112, -10.815, 20.686], [-19.744, -10.137, 20.686], [-18.287, -12.171, 20.686]]}, "structure_relaxed_by_DFT": {"cell_angstrom": [[-5.089, 2.712, 0.0], [-7.963, -10.848, 0.0], [0.0, 0.0, 26.186]], "elements": ["C", "C", "C", "C", "C", "C", "C", "Mo", "Mo", "Mo", "Mo", "Mo", "Mo", "Mo", "C", "C", "C", "C", "C", "C", "C", "Mo", "Mo", "Mo", "Mo", "Mo", "Mo", "Mo", "C", "C", "C", "C", "C", "C", "C", "Mo", "Mo", "Mo", "Mo", "Mo", "Mo", "Mo", "C", "C", "C", "C", "C", "C", "C", "Mo", "Mo", "Mo", "Mo", "Mo", "Mo", "Mo", "C", "C", "C", "C", "C", "C", "C", "Mo", "Mo", "Mo", "Mo", "Mo", "Mo", "Mo", "Cu", "Cu", "Cu", "Cu", "Cu", "Cu", "Cu", "Cu", "Cu", "Cu", "Cu", "Cu", "Cu", "Cu", "Cu", "Cu", "Cu", "Cu", "Cu", "Cu", "Cu", "Cu", "Cu", "Cu", "Cu", "Cu", "Cu", "Cu", "Cu", "Cu", "Cu", "Cu", "Cu", "Cu", "Cu", "Cu", "Cu", "Cu", "Cu", "Cu", "Cu", "Cu", "Cu", "Cu", "Cu", "Cu", "Cu", "Cu"], "positions_angstrom": [[-12.048, -7.75, 5.5], [-9.046, -5.038, 5.5], [-8.002, -7.75, 5.5], [-6.044, -2.326, 5.5], [-5.0, -5.038, 5.5], [-3.042, 0.386, 5.5], [-1.998, -2.326, 5.5], [-9.88, -6.916, 5.746], [-6.878, -4.204, 5.746], [-5.834, -6.916, 5.746], [-3.876, -1.492, 5.746], [-7.922, -1.492, 5.746], [-8.837, -9.628, 5.746], [-4.92, 1.22, 5.746], [-10.874, -5.742, 7.317], [-7.872, -3.03, 7.317], [-6.828, -5.742, 7.317], [-4.869, -0.317, 7.317], [-3.826, -3.03, 7.317], [-9.83, -8.454, 7.317], [-0.824, -0.317, 7.317], [-11.874, -7.683, 7.6], [-8.872, -4.971, 7.6], [-7.828, -7.683, 7.6], [-5.87, -2.259, 7.6], [-4.826, -4.971, 7.6], [-2.868, 0.453, 7.6], [-1.824, -2.259, 7.6], [-7.77, -9.217, 9.179], [-9.857, -3.793, 9.179], [-8.813, -6.505, 9.179], [-6.855, -1.081, 9.179], [-5.811, -3.793, 9.179], [-3.852, 1.631, 9.179], [-2.809, -1.081, 9.179], [-10.821, -5.724, 9.488], [-7.813, -3.01, 9.486], [-6.77, -5.725, 9.485], [-4.824, -0.296, 9.485], [-3.775, -3.009, 9.489], [-9.782, -8.432, 9.489], [-0.779, -0.291, 9.486], [-10.769, -7.252, 11.076], [-7.753, -4.556, 11.064], [-6.708, -7.265, 11.064], [-4.778, -1.83, 11.072], [-3.716, -4.544, 11.073], [-1.78, 0.896, 11.078], [-5.835, 0.884, 11.045], [-7.719, -9.187, 11.38], [-9.771, -3.778, 11.355], [-8.746, -6.498, 11.356], [-6.812, -1.055, 11.369], [-5.739, -3.776, 11.369], [-3.813, 1.672, 11.362], [-2.777, -1.043, 11.353], [-12.766, -7.986, 12.932], [-9.678, -5.308, 12.92], [-8.663, -7.979, 12.951], [-6.76, -2.64, 12.924], [-5.634, -5.333, 12.913], [-3.764, 0.161, 12.926], [-2.716, -2.558, 12.915], [-10.7, -7.232, 13.205], [-7.67, -4.626, 13.164], [-6.605, -7.268, 13.168], [-4.742, -1.752, 13.204], [-3.647, -4.526, 13.218], [-1.75, 0.906, 13.197], [-5.802, 0.937, 13.143], [-14.622, -2.228, 15.002], [-13.291, -4.349, 15.072], [-11.557, -6.263, 15.396], [-15.219, -5.807, 15.383], [-13.14, -8.037, 15.016], [-17.022, -7.535, 15.0], [-15.509, -9.365, 15.042], [-19.34, -8.715, 15.243], [-17.732, -10.523, 15.599], [-16.532, -12.492, 15.677], [-19.9, -11.238, 14.974], [-10.805, -2.732, 14.99], [-8.948, -3.469, 17.013], [-12.617, -2.641, 16.775], [-11.14, -4.559, 16.963], [-14.754, -3.956, 17.019], [-13.317, -6.083, 17.016], [-16.86, -5.425, 17.077], [-15.346, -7.573, 16.965], [-13.817, -9.486, 16.9], [-17.517, -8.751, 17.086], [-15.951, -10.732, 17.127], [-19.731, -10.164, 17.152], [-18.448, -12.266, 17.081], [-14.323, -2.345, 18.819], [-12.866, -4.379, 18.819], [-11.409, -6.413, 18.819], [-15.041, -5.735, 18.819], [-13.584, -7.77, 18.819], [-17.217, -7.091, 18.819], [-15.76, -9.126, 18.819], [-19.392, -8.448, 18.819], [-17.935, -10.482, 18.819], [-16.478, -12.516, 18.819], [-20.11, -11.838, 18.819], [-10.691, -3.023, 18.819], [-8.874, -3.362, 20.6], [-12.507, -2.684, 20.6], [-11.05, -4.718, 20.6], [-14.682, -4.04, 20.6], [-13.225, -6.074, 20.6], [-16.858, -5.396, 20.6], [-15.4, -7.43, 20.6], [-13.944, -9.464, 20.6], [-17.576, -8.786, 20.6], [-16.119, -10.82, 20.6], [-19.751, -10.142, 20.6], [-18.294, -12.176, 20.6]]}, "run_times": ["search of a film's placings with PET-MAD (118 atoms): 84 s on 16 vCPUs (AMD EPYC).", "r²SCAN+rVV10 relaxation of a slab, 5 runs (48 to 118 atoms): 61 to 437 s each on 16 vCPUs (AMD EPYC)."]}